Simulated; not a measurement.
{"formula": "RbMoO2(AsO4)", "space_group": "Fddd", "property": "spin–orbit splittings at the band edges", "method": {"name": "r²SCAN with spin–orbit coupling", "program": "dft", "known_error": "In our tests on 11 semiconductors with no atom heavier than tellurium, r²SCAN's split-off energies were typically 5% under the measured ones (in Carrier and Wei, arXiv:cond-mat/0403409), while its gaps are usually too narrow, and its spin splittings have had only one test against measurement (Sakano et al., arXiv:1205.3005)."}, "notes": ["The bands, and so the gap, were made self-consistent with spin–orbit coupling, with no atom moved.", "The crystal has an inversion, which with time reversal keeps every level twofold, so no band's spins are split.", "The remaining notes are on the crystal's structure and ground state.", "In a wide-gap oxide of Ti, V, Nb, Ta, Mo or W, the gap in r²SCAN is typically 0 to 15% below the measured edge of absorption, by our tests."], "structure": {"origin_choice": 2, "cell": {"a": 11.111, "b": 12.814, "c": 16.32}, "sites": [["Rb", "16e", 0.3247, 0.125, 0.125], ["Mo", "16f", 0.125, 0.4032, 0.125], ["As", "16g", 0.125, 0.125, 0.4959], ["O", "32h", 0.029, 0.0623, 0.43], ["O", "32h", 0.0525, 0.0345, 0.7005], ["O", "32h", 0.073, 0.3186, 0.1972]], "relaxed_in": "r²SCAN", "starting_structure": "a measured one from the Crystallography Open Database"}, "values": {"r²SCAN_gap_without_the_coupling_eV": 3.0, "r²SCAN_gap_with_the_coupling_eV": 3.0, "valence_top_at": "Γ", "conduction_bottom_at": "Γ", "valence_spin_splitting_meV": 0, "valence_spin_splitting_coefficient_α_eV_Å": 0, "conduction_spin_splitting_meV": 0, "conduction_spin_splitting_coefficient_α_eV_Å": 0}, "ground_state": {"method": "r²SCAN", "program": "dft", "energy_above_hull_meV_per_atom": 0, "magnetic_order": "none"}, "notes_on_the_results": {"notes": ["Without the coupling, neither edge is a threefold level that lies clear of the other bands, so no split-off energy is given."]}, "run_times": {"this_property": ["r²SCAN+SOC single point with band energies (36 atoms, 16 k-points, with a search for the band edges over many further k-points): 39 s on 16 vCPUs (AMD EPYC)."]}}